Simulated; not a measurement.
{"formula": "TaNbMn", "space_group": "I4mm", "property": "electric field gradients and quadrupole couplings", "method": {"name": "r²SCAN", "program": "dft", "known_error": "In our tests on 74 crystals, 83 quadrupole couplings of various elements lay typically 10% from the measured ones, and within 25% four times in five, though small ones can be far off."}, "notes": ["The gradients are for atoms at rest. Vzz is the tensor's principal value of largest size. A coupling is the size of eQVzz/h, for the isotope's tabulated quadrupole moment Q (Stone, IAEA, INDC(NDS)-0833, 2021).", "Spin–orbit coupling is left out, which can move the gradients at and beside Ta. In our tests it moved some heavy elements' by next to nothing, and Bi's in Bi₂Se₃ by over half."], "caution": "Some of these results are doubtful; see the notes after them.", "values": {"sites": {"Ta": {"Vzz_1e21_V_per_m2": 4.06, "asymmetry": 0.0, "isotope": "181Ta", "quadrupole_coupling_size_MHz": 311, "highest_NQR_line_MHz": 66.7}, "Nb": {"Vzz_1e21_V_per_m2": 1.52, "asymmetry": 0.0, "Vzz_axis": "along c", "isotope": "93Nb", "quadrupole_coupling_size_MHz": 11.8, "highest_NQR_line_MHz": 1.96}, "Mn": {"Vzz_1e21_V_per_m2": -0.48, "asymmetry": 0.0, "isotope": "55Mn", "quadrupole_coupling_size_MHz": 3.82, "highest_NQR_line_MHz": 1.15}}}, "structure": {"cell": {"a": 3.097, "c": 9.726}, "sites": [["Ta", "2a", 0, 0, 0], ["Nb", "2a", 0, 0, 0.31], ["Mn", "2a", 0, 0, 0.6541]], "relaxed_in": "r²SCAN", "starting_structure": "a calculated one from the Alexandria database"}, "ground_state": {"method": "r²SCAN", "program": "dft", "energy_above_hull_meV_per_atom": 83, "magnetic_order": "none"}, "notes_on_the_results": {"notes": ["By Löwdin's projections, Nb's d orbitals hold 4.37 electrons, and dxy + dx²−y² − (dxz + dyz)/2 − dz² is −0.01, with z along the axis of Vzz. These counts move charge from anions to cations, so they compare only between sites with like neighbours, and to about 0.03 electron. A positive imbalance makes Vzz more positive, but uneven p orbitals, which aren't counted, often outweigh it.", "At Ta and Mn, a coarser mesh of k-points may change the gradient by up to a quarter, or by 0.04 × 10²¹ V/m² where it is small."]}, "run_times": {"this_property": ["r²SCAN single point with electric field gradients (3 atoms, 21,952 k-points): 29 s on 16 vCPUs (Intel Xeon).", "r²SCAN single point with electric field gradients (3 atoms, 9,000 k-points): 27 s on 4 vCPUs (Intel Xeon).", "r²SCAN single point (3 atoms, 4,608 k-points): 18 s on 4 vCPUs (Intel Xeon).", "Together these used 11 vCPU-minutes."]}}